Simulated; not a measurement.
{"formula": "Ba2Mg2Sb3", "space_group": "C2/m", "property": "effective masses", "method": {"name": "r²SCAN+rVV10 without spin–orbit coupling or phonons, as the bare bands' conductivity masses, averaged over each edge's carriers at 300 K", "program": "The DFT code and BoltzTraP2 26.3.1", "known_error": "In our tests against HSE06 with spin–orbit coupling, r²SCAN's mean masses were 8% off for the electrons of 12 semiconductors and 13% off for the holes of nine, which were mostly too light."}, "notes": ["A carrier's mass is the harmonic mean over directions.", "The distance to the next band is the least at one k-point, among the states within 0.1 eV of the edge.", "Spin–orbit coupling on its heavy atoms can change the masses markedly.", "Coordinates of k are in the reciprocal axes of the conventional cell."], "caution": "The crystal's structure or ground state is in some doubt; see the notes after the results.", "values": {"electron_mass_mₑ": 0.52, "electron_masses_by_direction_mₑ": {"along b": 0.31, "at 17° from the normal to the bc plane": 0.43, "at 17° from c": 5.1}, "electron_density_of_states_mass_mₑ": 1.1, "effective_density_of_conduction_states_at_300_K_per_cm3": 3.1e+19, "conduction_bottom_at": "zone-boundary point k = (1, 0, −0.5)", "distance_to_the_next_conduction_band_eV": 0.33, "hole_mass_mₑ": 0.52, "hole_masses_by_direction_mₑ": {"along b": 0.24, "at 3° from the normal to the ab plane": 0.7, "at 3° from a": 5.0}, "hole_density_of_states_mass_mₑ": 1.1, "effective_density_of_valence_states_at_300_K_per_cm3": 2.9e+19, "valence_top_at": "zone-boundary point k = (1, 0, 0)", "distance_to_the_next_valence_band_eV": 0.33}, "structure": {"cell": {"a": 18.174, "b": 4.817, "c": 13.476, "beta": 126.14}, "sites": [["Ba", "4i", 0.1088, 0, 0.4554], ["Ba", "4i", 0.2327, 0, 0.8346], ["Mg", "4i", 0.0855, 0, 0.1526], ["Mg", "4i", 0.4636, 0, 0.1847], ["Sb", "4i", 0.111, 0, 0.9598], ["Sb", "4i", 0.3466, 0, 0.6992], ["Sb", "4i", 0.4252, 0, 0.3727]], "relaxed_in": "r²SCAN+rVV10", "starting_structure": "a calculated one from the Alexandria database"}, "ground_state": {"method": "r²SCAN+rVV10", "program": "dft", "energy_above_hull_meV_per_atom": 0, "magnetic_order": "none"}, "notes_on_the_results": {"notes": ["The remaining notes are on the crystal's structure and ground state.", "In r²SCAN+rVV10, a gap as narrow as this crystal's is often half the real one, or less."]}, "run_times": {"this_property": ["r²SCAN+rVV10 single point with band energies, 7 runs (14 atoms, 60 k-points): from 6 s (bands at 1 k-point) to 37 s (bands at 320 k-points) on 16 vCPUs (AMD EPYC), summing to 2.9 min.", "BoltzTraP2, band interpolation and Boltzmann transport (14 atoms, 4 bands, 684 irreducible k-points): 22 s on 4 vCPUs (AMD EPYC).", "Together these used 48 vCPU-minutes."]}}